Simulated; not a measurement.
{"formula": "Co5B2P", "space_group": "I4/mcm", "property": "vacancy", "of": {"defect": "B vacancy", "charge": 0}, "method": {"name": "r²SCAN supercell, relaxed in a fixed cell", "program": "dft", "known_error": "In 25 pure metals the vacancy's energy was 0.3 eV from the measured one on average and up to 1.1 eV off; no alloy or metallic compound was checked, and of magnetic compounds only two oxides, whose O vacancies were 0.3 and 0.9 eV too high."}, "notes": ["It is in a ferromagnetic supercell of 80 atoms that repeats every 9.9 Å.", "In the compound the chemical potential of B is at most its element's, and wherever it is lower, the vacancy costs less by as much.", "The remaining notes are on the crystal's structure and ground state.", "r²SCAN puts the magnetic metals Cr, Fe and Co too low in energy beside many of their compounds, so one that has been made can seem unstable, most of all where that element is among its competing phases.", "r²SCAN can give a metal moments that are too large, or that the real one lacks, and can choose the wrong order."], "caution": "Some of these results are doubtful; see the notes after them.", "values": {"formation_energy_with_its_atom_put_in_its_element_eV": 0.82, "the_same_with_no_atom_moved_eV": 0.94, "element_as": "α-rhombohedral B (space group R-3m)", "change_of_net_moment_muB": -0.8}, "structure": {"cell": {"a": 5.439, "c": 9.88}, "sites": [["Co", "4c", 0, 0, 0], ["Co", "16l", 0.1649, 0.6649, 0.1396], ["B", "8h", 0.3776, 0.8776, 0], ["P", "4a", 0, 0, 0.25]], "relaxed_in": "r²SCAN", "starting_structure": "a calculated one from the Materials Project"}, "ground_state": {"method": "r²SCAN", "program": "dft", "energy_above_hull_meV_per_atom": 62, "magnetic_order": "ferromagnetic"}, "notes_on_the_results": {"notes": ["Relaxing moves the nearest atoms: 1 B by under 0.01 Å; 8 Co by 0.01 Å outwards on average.", "A learned potential (PET-OMat) gave DFT its first guess. It finds the crystal itself ready to distort, which may be its own error, so it didn't look for other minima, and one may be lower."]}, "run_times": {"this_property": ["The learned potential PET-OMat, relaxations of a supercell with a vacancy (79 atoms, 1 defect position): 42 s on 16 vCPUs (Intel Xeon).", "r²SCAN relaxation in a fixed cell, 2 runs (3×3×3 k-mesh, spin-polarised): 3.2 min (79 atoms, 5 steps) and 5.3 min (80 atoms, 9 steps) on 16 vCPUs (Intel Xeon).", "r²SCAN single point, 3 runs (spin-polarised): from 1.7 min (79 atoms, 3×3×3 k-mesh) to 7.5 min (79 atoms, 192 k-points) on 16 vCPUs (Intel Xeon), summing to 12 min.", "r²SCAN single point (16 atoms, 135 k-points, spin-polarised): 28 s on 4 vCPUs (Intel Xeon).", "Together these used 5.6 vCPU-hours.", "Its runs, timed or not, include those on the perfect crystal, but not any shared ones behind its element's energy."]}}